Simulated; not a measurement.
{"material": "amorphous Ge₂₉S₆₄Te₇", "nominal_atomic_percent": {"Ge": 29.0, "S": 64.0, "Te": 7.0}, "how_its_cells_were_made": "A learned potential (a NEP) cooled 6 melts of about 100 atoms (starting temperature 1200 K) at 0.7 K/ps, under 0.3 GPa, and another, PET-MAD, annealed them. VASP, in r²SCAN+rVV10 without spin, then relaxed each glass's atoms and volume at 0 K. The melts were cooled under a load, which was chosen to bring six trial glasses near their measured densities. So fast a quench leaves more disorder than a real glass has, and the composition may really crystallise or unmix.", "cell": "Number 6 of 6. One cell's values scatter about the glass's.", "atoms_in_the_cell": {"Ge": 29, "S": 64, "Te": 7}, "structure": {"method": "A learned potential's quench, last relaxed in r²SCAN+rVV10 by our DFT code.", "cubic_cell_side_angstrom": 14.063, "positions_angstrom": {"Ge": [[3.69, 11.18, 0.88], [13.9, 4.78, 2.13], [12.01, 11.69, 9.97], [2.59, 4.98, 0.21], [6.16, 8.68, 10.53], [6.29, 13.74, 1.53], [9.08, 9.78, 8.96], [12.15, 9.35, 2.07], [8.34, 5.0, 3.58], [7.48, 0.97, 12.3], [11.63, 11.88, 4.22], [5.05, 4.79, 2.73], [12.48, 10.48, 7.24], [5.45, 0.52, 5.06], [8.38, 13.39, 4.3], [3.44, 8.23, 13.02], [0.63, 2.2, 0.23], [8.37, 6.4, 9.25], [1.27, 12.97, 13.34], [0.54, 11.58, 2.47], [6.44, 7.86, 3.27], [9.46, 7.67, 1.69], [11.48, 2.85, 0.83], [9.09, 2.94, 9.87], [13.73, 4.27, 7.86], [11.61, 5.5, 10.26], [2.69, 3.67, 9.95], [11.76, 3.57, 4.45], [8.87, 13.24, 9.72]], "S": [[4.22, 2.1, 5.95], [8.14, 9.7, 10.95], [7.57, 6.69, 4.78], [7.85, 9.15, 2.13], [8.64, 8.04, 7.66], [13.7, 12.72, 4.2], [5.13, 9.62, 8.8], [12.19, 8.69, 14.01], [3.91, 6.08, 12.87], [9.59, 0.96, 13.03], [9.45, 1.05, 8.65], [7.6, 1.08, 5.37], [13.69, 12.14, 0.52], [5.55, 6.64, 1.65], [1.35, 5.59, 7.11], [12.71, 1.46, 13.64], [10.14, 8.62, 13.82], [6.78, 3.45, 3.22], [3.94, 3.55, 1.24], [11.46, 9.56, 9.22], [8.46, 4.4, 8.25], [1.65, 8.81, 11.8], [9.83, 6.72, 10.86], [13.81, 11.25, 11.13], [7.06, 13.26, 11.01], [10.43, 12.54, 11.2], [3.04, 4.58, 7.72], [7.24, 2.88, 11.14], [11.11, 3.33, 10.72], [3.99, 5.29, 4.67], [0.42, 13.22, 11.28], [6.31, 6.5, 10.12], [5.92, 1.09, 13.86], [2.26, 0.73, 14.03], [11.17, 10.09, 5.54], [3.28, 9.01, 1.06], [1.22, 3.86, 12.95], [8.7, 11.77, 8.01], [2.68, 12.06, 2.68], [0.32, 3.33, 9.71], [12.56, 12.58, 8.01], [11.33, 2.02, 2.89], [0.3, 9.55, 6.6], [10.96, 11.26, 2.21], [3.32, 1.4, 9.42], [5.87, 11.58, 1.1], [4.82, 0.63, 2.89], [9.81, 4.39, 5.14], [10.48, 13.57, 5.05], [0.7, 2.76, 2.37], [13.06, 6.25, 11.72], [0.14, 9.42, 2.88], [11.1, 7.74, 3.15], [12.09, 5.84, 8.12], [8.89, 5.54, 1.48], [8.45, 13.74, 2.08], [13.22, 5.27, 4.16], [7.15, 11.54, 4.65], [3.07, 11.77, 12.89], [9.45, 2.84, 13.96], [5.4, 9.21, 12.53], [1.32, 6.31, 1.49], [12.22, 4.92, 0.67], [5.0, 8.96, 4.56]], "Te": [[1.03, 6.97, 10.38], [5.21, 2.06, 8.19], [3.12, 7.46, 4.23], [5.39, 12.25, 6.15], [3.43, 7.88, 8.26], [12.78, 2.29, 6.45], [2.13, 10.37, 7.94]]}}, "density": {"method": "The volume that VASP's r²SCAN+rVV10 gave after the learned potential's quench.", "known_error": "It was about 4% under the measured density in 32 chalcogenide glasses and films.", "g_per_cm3": 3.02}, "thermal_conductivity": {"method": "Calculated by the harmonic theory of Allen and Feldman, in r²SCAN+rVV10 without spin, by our plane-wave PAW DFT code. That relaxed the cell's atoms again at its volume, to 0.003 eV/Å, and found its force constants by perturbation theory, at 300 eV and Γ. They were interpolated to 4×4×4 wavevectors, with the long-ranged forces of the Born charges. A mode's diffusivity sums its couplings to the others by the heat flux, and we gave that sum's delta function a Gaussian's standard deviation of 0.57 meV, which is four spacings of the lower half of the modes. The modes have Bose–Einstein statistics, and the structure is frozen at every temperature. Anharmonicity, the long free paths of sound waves, any electrons' heat and a film's interfaces are left out.", "known_error": "It usually reads low, and it failed its check on changes. For about 35 chalcogenide glasses and films at room temperature, it gave a median of about 0.75 of the measured value, and 0.6 to 1.15 for eight in ten. Most bulk selenides read about 0.7, as did Ge₂Sb₂Te₅, the best-measured film, while one laboratory's films and two Te-rich glasses mostly read high. It followed the changes among bulk Ge–Ga–Se glasses, but among like tellurides it did worse than assuming none. Other temperatures are unchecked, and many such glasses soften or crystallise below 600 K.", "at_300_k_w_per_m_k": 0.212, "along_x_y_and_z_at_300_k_w_per_m_k": [0.245, 0.222, 0.168], "by_temperature_w_per_m_k": {"100 K": 0.165, "150 K": 0.187, "200 K": 0.199, "250 K": 0.207, "300 K": 0.212, "400 K": 0.217, "500 K": 0.219, "600 K": 0.221}}, "dielectric_response": {"method": "Perturbation theory in r²SCAN+rVV10 by our DFT code, on one shifted k-point, with the ions' part from the harmonic modes at Γ. One soft mode can dominate that part in a cell.", "known_error": "These weren't checked against measurements, and defect levels in a quenched cell's gap can inflate them. In 99 chalcogenide cells the electronic constant was a median 6% above that of a method in VASP, and the static one 9%.", "electronic_dielectric_constant": 5.3, "static_dielectric_constant": 7.78, "mean_born_charges_e": {"Ge": 2.65, "S": -1.26, "Te": 0.51}}, "run_times": ["r²SCAN+rVV10 relaxation, perturbation theory with a field and Allen–Feldman sums in our DFT code (100 atoms): 634 s on 16 vCPUs (AMD EPYC)."]}